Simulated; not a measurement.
{"formula": "Na2FeRuO6", "space_group": "P2_1/c", "property": "orbital make-up of the electronic states", "method": {"name": "r²SCAN+U (U = 2.5 eV on Fe), with Löwdin's projections of the states", "program": "our DFT code", "known_error": "In our tests on eleven compounds of Cr to Ni, VASP's U, which acts on other orbitals than our DFT code's, gave the d states 1 to 9 points more of the valence edge, in one made the lowest empty state another band's, and moved the d states' centre up by up to 0.4 eV and the anion's p down by up to 0.6 in the five where those were compared, while another choice of orbitals often changes a share by 10 to 60% of itself."}, "notes": ["Our DFT code projects the states on free atoms' orbitals, made orthogonal by Löwdin's method, and our own script averages over energy, so counts and shares are approximate.", "A shell's centre is the mean energy of the middle 80% of its filled states, over all its element's atoms, and its marks are the means around their 10% and 90% points. Its count includes its share of the bonds, so a formally empty shell has one too.", "What a shell has below the lowest energy that is counted, as in the 2s bands of N, O and F, is left out, so its count can be short.", "Energies are from the Fermi level, and states are counted down to −12 eV. A shell may have gaps between its marks, so its centre is a mean and needn't be a level. Weight in a distant band can pull a mark far out, and the centre too.", "The U lowers the filled states of the shell that it acts on and raises the empty ones, so these figures depend on its size.", "Densities of states are of both spins, and are converged to about 5%, except beside narrow peaks and in dips. Those at the Fermi level are averaged over about 0.1 eV, so beside a steep edge they take in its tail.", "The rest of the states lies in shells that aren't named, such as most elements' outer s, or in no orbital, as between the atoms. Most metals' empty p shells aren't projected on, so their neighbours' counts and shares take in part of that weight.", "The remaining notes are on the crystal's structure and ground state.", "r²SCAN+U can choose the wrong magnetic order, or give one to a crystal that really has none."], "caution": "The crystal's structure or ground state is in some doubt; see the notes after the results.", "values": {"filled_shells": {"Fe 3d": {"electrons_per_atom": 5.7, "centre_eV": -5.81, "lower_mark_eV": -7.5, "upper_mark_eV": -1.9}, "Ru 4d": {"electrons_per_atom": 5.3, "centre_eV": -5.56, "lower_mark_eV": -7.1, "upper_mark_eV": -1.9}, "O 2p": {"electrons_per_atom": 4.9, "centre_eV": -2.91, "lower_mark_eV": -6.3, "upper_mark_eV": -0.9}}, "states_at_the_fermi_level_per_eV_per_atom": 0.27, "mean_states_per_eV_per_atom_in_ranges_from_the_fermi_level": {"−1.5 to 0 eV": 0.59, "−0.3 to 0 eV": 0.2, "0 to 0.3 eV": 0.26, "0 to 1.5 eV": 0.33}, "shares_at_the_fermi_level_percent": {"O 2p": 57, "Ru 4d": 35, "Fe 3d": 3, "the rest": 4}, "states_at_the_fermi_level_per_eV_per_atom_of_its_element": {"Fe 3d": 0.086, "Ru 4d": 0.95, "O 2p": 0.26}}, "structure": {"cell": {"a": 5.292, "b": 5.365, "c": 9.212, "beta": 125}, "sites": [["Na", "4e", 0.2574, 0.0388, 0.7496], ["Fe", "2a", 0, 0, 0], ["Ru", "2d", 0.5, 0, 0.5], ["O", "4e", 0.183, 0.0148, 0.2577], ["O", "4e", 0.2517, 0.7001, 0.0379], ["O", "4e", 0.3415, 0.2145, 0.0385]], "relaxed_in": "r²SCAN+U (U = 2.5 eV on Fe)", "starting_structure": "a calculated one from the Open Quantum Materials Database"}, "ground_state": {"method": "r²SCAN+U", "program": "our DFT code", "energy_above_hull_meV_per_atom": 101, "magnetic_order": "ferrimagnetic"}, "notes_on_the_results": {"notes": ["Within 1.5 eV of the Fermi level the density of states, per eV and atom and averaged over about 0.1 eV, is highest (1.00) at −1.05 eV. Within 1.5 eV of the Fermi level it is lowest (0.000) at the upper end of that range.", "The remaining notes are on the crystal's structure and ground state.", "The electrons with a U may settle in several states, and this is the lowest that a search found in this cell.", "The crystal comes out as a metal with its U, which suits insulators: a U favours moments, and an order of charges or orbitals that would open a gap can be missed.", "The ground state leaves out spin–orbit coupling, which is strong on Ru, and can change or remove the moments, and with them the order and any gap."]}, "run_times": {"this_property": ["Our DFT code, r²SCAN+U single point with density of states (20 atoms, 245 k-points, 1,404-point k-mesh for the density of states, spin-polarised): 3.8 min on 16 vCPUs (Intel Xeon)."]}}